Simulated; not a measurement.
{"step": "Mo((CH3)3CN)2(N(CH3)2)2* → Mo((CH3)3CN)2(N(CH3)2)* + N(CH3)2*", "covered_by": "Si*, 9 in the cell, or 5.4 a nm²", "face": "Mo(321)", "about": "Part of a network of reactions for the thermal atomic layer deposition of Mo on itself. The slab was cut from the crystal at rev-vdW-DF2's lattice (a = 3.149 Å), and is 8.2 Å thick, with its lowest 45% of atoms held. It has narrow (110) terraces, between close-packed steps. In rev-vdW-DF2's tests of this slab with Cl, CO and an adatom, a finer k-mesh than the energies' moved an energy of adsorption by up to 0.02 eV (0.9%), a wider cell (where the site was the same) by 0.010 eV (0.5%), and more held layers by 0.007 eV (0.4%), where the percentages are of those energies' mean size.", "method": "Plane-wave PAW DFT in our DFT code. rev-vdW-DF2 made the structures and vibrations, from starts that learned potentials proposed, and r²SCAN+rVV10, optB88-vdW and RPBE are single points on those structures. optB88-vdW is close kin to rev-vdW-DF2, so their agreement shows little. RPBE has no dispersion, so it binds large fragments too weakly, to the slab and to each other. A star marks what is adsorbed. Energies are electronic, with no zero-point energy unless they say so. PET-MAD ran with D3 dispersion. The slab is Mo99, with its lowest 45 atoms held, in a cell of 1.67 nm² by 30 Å, with a dipole correction. Its k-mesh is 2×2 shifted for structures and 2×2 shifted for energies, which are extrapolated from a Gaussian smearing of 0.2 eV. Each energy had a search for lower electronic states. rev-vdW-DF2's also tested for a magnet, and the other methods have spin only where it found one. In a bond or a structure the slab's atoms are marked (s) and the layer's (l), and z is from the slab's highest atom under the layer alone. Atoms count as bonded within 1.22 times the sum of their covalent radii plus 0.1 Å, and hollows of different stacking aren't told apart. Wavenumbers are with the slab held still, so by the reduced mass the stretch of a bond to one of its atoms is too low, by up to about half where that atom is much the lighter. The layer is held still too, so the stretch of a heavy atom's bond to one of its light atoms can be several times too low. The layer serves as the surface. Its atoms stay near their places in the lowest arrangement found in which all touch the slab, and none of the slab's moves by over about 1.8 Å. Each energy is taken against that layer alone. Whatever the equation names is added to the whole layer. Whether such a layer would form, or last at a process's temperature, isn't tested here. Each reactant and product is at its lowest found, in a cell of its own with the whole layer.", "the_layer_alone_in_rev-vdW-DF2": {"copies_by_their_bonds": {"Si to 6 Mo": 9}, "contacts_of_bonding_length_between_copies": {"Si–Si": 9}}, "search": "The learned potential PET-MAD began 18 scans and 40 guesses with the bonds half made, and refined the lowest. DFT tried 1 of its lowest paths, and a lower one may exist. Moves between sites are taken to be faster than the step.", "known_errors": ["Against 15 barriers of small molecules on Ru, Rh, Ir and NiAl, derived from measurements (three are those of functionals that match molecular beams, one of them RPBE), the mean absolute error was 0.41 eV (46% of the mean size) in rev-vdW-DF2, 0.50 (55%) in r²SCAN+rVV10, 0.35 (39%) in optB88-vdW and 0.16 (18%) in RPBE. On average rev-vdW-DF2 put the 7 from the gas 0.56 eV (77%) too low, the 5 splittings on the surface 0.29 eV (31%) too low and the 3 recombinations 0.28 eV (22%) too high. In rev-vdW-DF2, 29 differences between them of over 0.2 eV (0.87 on average) were 58% off, and 86% had the right sign. So rev-vdW-DF2 missed our pass mark (0.2 eV and 25%, with differences under 50% off and 85% right in sign). RPBE met it. Trends between faces are barely tested. No measured case had a halogen, a precursor or a large ligand, or was on Mo or a silicide.", "In all 26 whole reactions that were checked against tabulated enthalpies (of metal halides, carbonyls and RuO₄), all four methods put the way from the gaseous precursor to the film too far uphill, by a mean 1.6 to 1.9 eV a molecule (47% to 57% of the mean size). Their spread doesn't show this error, and how it's shared among the steps is unknown.", "That check is of clean faces. Among spectators only two values were checked, water's binding among O on Ru and CO's barrier to burning among O on Rh (with 0.44 of a layer, against the measured 0.5), and the mean absolute error was 0.18 eV (20% of the mean size) in rev-vdW-DF2, 0.33 (37%) in r²SCAN+rVV10, 0.18 (21%) in optB88-vdW and 0.27 (30%) in RPBE. These are too few for a pass.", "A lower arrangement may exist. A fragment that is no step's reactant has seldom had such a start.", "Of 161 random states and tops on covered faces, a search twice as long from another seed found one lower by over 0.1 eV for 29 (18%), by 1.12 eV at most, and only a higher one for 25. It found one for 1 of the 2 that had none.", "In 14 random cases with no spin in the narrower cells, VASP's r²SCAN+rVV10 gave the saddles' heights over their two ends within 0.008 eV of this program's on average (1.0% of their mean size), and 0.04 eV at worst."], "outcome": "The top is a saddle that was converged on DFT's forces, with a negative curvature along its mode. DFT relaxations from its two sides gave the structures before and after it. Those could stop at 0.05 eV/Å, so either may be a shelf and no true minimum.", "top_above_the_reactants_eV": {"covered": {"rev-vdW-DF2": 0.08, "r²SCAN+rVV10": 0.06, "optB88-vdW": 0.08, "RPBE": -0.02, "range": "0.10 eV, of values near zero (0.02 eV without RPBE)"}}, "top_above_the_free_molecule_eV": {"covered": {"rev-vdW-DF2": -2.81, "r²SCAN+rVV10": -3.28, "optB88-vdW": -2.85, "RPBE": 1.13, "range": "4.41 eV, 175% of their mean size (0.47 eV without RPBE)", "signs": "differ, but only by RPBE's"}}, "rates": {"about": "By transition-state theory, at kT/h over the highest in free energy of the top and the two sides, with no tunnelling, diffusion or count of equivalent paths. Where two fragments meet, a constant is per site, and is to be multiplied by both coverages. The adsorbate's atoms vibrate harmonically on a rigid slab, with imaginary modes and those under 50 cm⁻¹ raised to that, which understates the entropy of what is loosely bound. They leave out the layer's own vibrations and the entropy of its arrangements. The products apart have no energy here, so no rise to them is counted.", "°C": [200, 300, 400], "forward": {"rev-vdW-DF2_zero_point_change_to_the_top_eV": -0.04, "rev-vdW-DF2_prefactor_over_the_top_at_300_°C_per_s": "8.6e+12", "log10_rate_constant_per_s": {"rev-vdW-DF2": [12.4, 12.5, 12.6], "r²SCAN+rVV10": [12.6, 12.7, 12.8], "optB88-vdW": [12.5, 12.6, 12.7], "RPBE": [13.0, 13.1, 13.1], "range": [0.6, 0.6, 0.5], "range_without_RPBE": [0.2, 0.2, 0.2]}}, "from_the_gas": {"about": "Of an ideal gas that is trapped at every collision, and then either leaves or takes this step, on 15 sites a nm².", "collisions_per_site_and_s_at_10_Pa": [4500.0, 4100.0, 3700.0], "log10_chance_per_collision": {"rev-vdW-DF2": [0.0, 0.0, 0.0], "r²SCAN+rVV10": [0.0, 0.0, 0.0], "optB88-vdW": [0.0, 0.0, 0.0], "RPBE": [-25.8, -23.4, -21.6], "range": [25.8, 23.4, 21.6], "range_without_RPBE": [0.0, 0.0, 0.0]}}}, "in_rev-vdW-DF2": {"apart": {"Mo((CH3)3CN)2(N(CH3)2)2*": "Mo to 3 Mo and 2 Si; N to 1 Si (×2); N to 1 Mo (×2)"}, "along_the_path": {"before": {"eV_against_the_top_on_the_structures_mesh": -0.08, "parting_Mo1–N34_Å": 2.4, "bonded": "Mo to 3 Mo and 2 Si; N to 1 Si (×2); N to 1 Mo (×2)"}, "top": {"eV_against_the_top_on_the_structures_mesh": 0.0, "parting_Mo1–N34_Å": 2.96, "bonded": "Mo to 3 Mo and 1 Si; N to 1 Si (×2); N to 1 Mo (×2)"}, "after": {"eV_against_the_top_on_the_structures_mesh": -0.82, "parting_Mo1–N34_Å": 4.28, "bonded": "Mo to 4 Mo and 2 Si; N to 1 Si; N to 1 Mo (×2); H to 1 Mo; N to 1 Mo and 1 Si"}}, "at_the_top": {"bonds_to_the_slab_Å": {"Mo1–Mo(s)": [2.56, 2.98, 3.07], "Mo1–Si(l)": [2.89], "N15–Si(l)": [1.78], "N29–Mo(s)": [2.09], "N34–Si(l)": [1.83], "N43–Mo(s)": [2.2]}, "own_bonds_Å": {"C2–C6": 1.53, "C6–C7": 1.55, "C6–C11": 1.55, "Mo1–N15": 2.06, "C6–N15": 1.51, "C16–C20": 1.54, "C20–C21": 1.54, "C20–C25": 1.55, "Mo1–N29": 1.95, "C20–N29": 1.5, "C30–N34": 1.47, "N34–C35": 1.47, "Mo1–N43": 2.16, "C39–N43": 1.46, "N43–C44": 1.47}, "bader_charge_e": -1.93, "bader_charges_e": {"Mo1": 1.25, "C2": 0.03, "C6": 0.34, "C7": 0.01, "C11": 0.02, "N15": -1.48, "C16": 0.01, "C20": 0.34, "C21": 0.01, "C25": -0.01, "N29": -1.11, "C30": 0.31, "N34": -1.35, "C35": 0.31, "C39": 0.26, "N43": -1.08, "C44": 0.3}, "work_function_eV": {"the_layer_alone": 4.75, "with_it": 3.6}, "wavenumbers_cm-1": "63i 61 66 74 89 107 121 128 139 142 152 163 171 185 200 209 213 219 230 239 248 251 260 272 277 283 286 291 300 308 325 342 349 352 370 384 392 417 426 436 443 468 499 507 520 528 540 563 585 762 769 880 884 886 890 898 902 906 922 930 935 985 997 1004 1007 1009 1020 1046 1064 1097 1104 1112 1115 1138 1144 1165 1170 1182 1188 1197 1197 1309 1333 1335 1340 1347 1359 1367 1373 1389 1398 1402 1406 1407 1415 1416 1420 1424 1425 1428 1434 1435 1437 1439 1443 1452 1458 1463 1468 1471 1476 2665 2836 2839 2865 2876 2899 2923 2936 2937 2937 2941 2942 2944 2950 2959 2960 2988 2997 3002 3003 3011 3015 3016 3018 3038 3065 3086 3095 3096 3123", "structure_Å": "Mo1 0.00 0.00 1.95; C2 -0.60 -1.61 4.97; H3 -0.85 -2.07 5.93; H4 0.43 -1.25 5.02; H5 -1.27 -0.74 4.82; C6 -0.76 -2.62 3.83; C7 -2.21 -3.18 3.82; H8 -2.96 -2.51 3.40; H9 -2.26 -4.12 3.25; H10 -2.49 -3.41 4.85; C11 0.09 -3.88 4.16; H12 1.07 -3.64 4.58; H13 0.22 -4.51 3.27; H14 -0.45 -4.47 4.91; N15 -0.38 -1.93 2.54; C16 0.43 3.77 3.88; H17 0.23 4.45 3.05; H18 1.05 4.31 4.62; H19 -0.52 3.51 4.37; C20 1.22 2.52 3.42; C21 1.23 1.55 4.61; H22 1.84 1.95 5.44; H23 0.21 1.40 4.98; H24 1.64 0.57 4.33; C25 2.63 3.03 3.06; H26 3.23 3.23 3.96; H27 2.55 3.99 2.52; H28 3.18 2.33 2.42; N29 0.66 1.82 2.23; C30 2.76 -2.50 3.20; H31 2.58 -2.46 4.29; H32 3.79 -2.90 3.05; H33 2.05 -3.20 2.74; N34 2.63 -1.16 2.62; C35 3.62 -0.33 3.33; H36 4.64 -0.74 3.21; H37 3.40 -0.33 4.41; H38 3.62 0.70 2.96; C39 -3.10 -0.30 2.50; H40 -2.96 -1.22 1.91; H41 -4.10 0.17 2.28; H42 -3.16 -0.57 3.57; N43 -2.03 0.67 2.25; C44 -2.20 1.73 3.25; H45 -3.26 2.06 3.26; H46 -1.58 2.59 2.99; H47 -1.94 1.37 4.26; Mo(s) 0.10 -0.47 -0.56; Mo(s) -1.99 1.25 0.13; Mo(s) 0.47 2.53 0.27; Si(l) -0.13 -2.71 0.95; Si(l) 2.72 -1.23 0.80"}}, "notes": ["On the clean face's lowest proposed path DFT found no saddle, as it only falls towards the products, so there is no top to compare.", "In RPBE the reactant lies above the free molecule at this structure, so barriers and rates from that state mean little there."], "doubts": ["Some of these results are doubtful; see the notes after them."], "notes_on_the_results": {"doubts": ["In rev-vdW-DF2 3 of 7 starts of Mo((CH3)3CN)2(N(CH3)2)2* on the clean face didn't stay as they were. The lowest of those became Mo((CH3)3CN)2(N(CH3)2)* + N(CH3)2*, 1.67 eV below the given state, which may be short-lived."]}, "run_times": ["a search for a fragment's layers with the learned potential PET-MAD (139 atoms): 3,934 s on 16 vCPUs (Intel Xeon).", "anneals by molecular dynamics, and relaxations with a learned potential, and not DFT (108 atoms): 83 s on one shared H100.", "relaxations with a learned potential, and not DFT (108 atoms): 2 s on one shared H100.", "rev-vdW-DF2 relaxation of a slab in our DFT code, 2 runs (108 atoms): 119 to 342 s each on 16 vCPUs (AMD EPYC, Intel Xeon).", "rev-vdW-DF2 single point on a slab in our DFT code, with a search for lower electronic states, 4 runs (108 to 155 atoms): 91 to 1,107 s each on 16 vCPUs (AMD EPYC, Intel Xeon).", "a search for a fragment's poses with the learned potential PET-MAD (155 atoms): 2,827 s on 16 vCPUs (AMD EPYC).", "a search for a step's saddles with the learned potential PET-MAD (155 atoms): 1,370 s on 16 vCPUs (Intel Xeon).", "rev-vdW-DF2 search for a saddle and its ends in our DFT code, with the learned potential PET-MAD choosing the steps (155 atoms): 1,544 s on 16 vCPUs (AMD EPYC).", "r²SCAN+rVV10 single point on a slab in our DFT code, with a search for lower electronic states, 2 runs (108 to 155 atoms): 336 to 548 s each on 16 vCPUs (AMD EPYC).", "optB88-vdW single point on a slab in our DFT code, with a search for lower electronic states, 2 runs (108 to 155 atoms): 104 to 150 s each on 16 vCPUs (Intel Xeon).", "RPBE single point on a slab in our DFT code, with a search for lower electronic states, 2 runs (108 to 155 atoms): 66 to 88 s each on 16 vCPUs (AMD EPYC, Intel Xeon).", "rev-vdW-DF2 force constants of an adsorbate by finite differences in our DFT code, 8 runs (155 atoms): 1,583 to 2,261 s each on 16 vCPUs (AMD EPYC, Intel Xeon)."]}